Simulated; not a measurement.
{"formula": "Mn5Co6Ga", "space_group": "Cmmm", "property": "magnetic moments under pressure", "method": {"name": "r²SCAN, from cells of slightly less and more volume with the shape and atoms relaxed, at 0 K", "program": "dft", "known_error": "In our tests of r²SCAN on three strongly magnetic metals, the net moment's fall with pressure was within 12% of the measured one in two of them, but three times too small in YFe₂, and in 29 crystals whose d ln m/d ln V was 1 or more, another meta-GGA found no magnetic order in half, and typically differed by a factor of two in the rest."}, "notes": ["r²SCAN can give V, Cr or Mn moments that are too large, or that the real metal lacks, and may then make it far too soft. In one test, on ten metals in which a third or more of the atoms were of those elements and had at least 1 μB, three bulk moduli were 24 to 43% below the measured ones, and the rest within 18%.", "The remaining notes are on the crystal's structure and ground state.", "r²SCAN puts the magnetic metals Cr, Fe and Co too low in energy beside many of their compounds, so one that has been made can seem unstable, most of all where that element is among its competing phases.", "r²SCAN can give a metal moments that are too large, or that the real one lacks, and can choose the wrong order.", "r²SCAN's large moments on Mn made several metals' volumes over 5% too large in our tests."], "values": {"log_moment_slope_with_log_volume": 0.36, "hydrostatic_bulk_modulus_GPa": 200}, "structure": {"cell": {"a": 4.006, "b": 12.036, "c": 5.69}, "sites": [["Mn", "2a", 0, 0, 0], ["Mn", "4i", 0, 0.333, 0], ["Mn", "4j", 0, 0.3352, 0.5], ["Co", "4l", 0, 0.5, 0.2423], ["Co", "8n", 0, 0.1683, 0.2476], ["Ga", "2d", 0, 0, 0.5]], "relaxed_in": "r²SCAN", "starting_structure": "a calculated one from the Alexandria database"}, "ground_state": {"method": "r²SCAN", "program": "dft", "energy_above_hull_meV_per_atom": 53, "magnetic_order": "ferromagnetic"}, "notes_on_the_results": {"notes": ["With 2% less and more volume (steps of 0.02 in ln V), and the shape and atoms relaxed, in the same magnetic order, the pressure changes by +4.24 and −3.78 GPa, which is a bulk modulus of 200 GPa. Each 1% of volume changes a by 0.32%, b by 0.34% and c by 0.34%.", "The integral of the spin density's size, which is 1.91 μB per atom, changes by −0.66% when squeezed and by +0.78% when stretched, so d ln m/d ln V is 0.36. The net moment changes by −0.032 and +0.067 μB per formula unit."]}, "run_times": {"this_property": ["r²SCAN relaxation in a fixed cell, 8 runs (12 atoms, 576 k-points, spin-polarised): from 23 s (1 step) to 44 s (3 steps) on 16 vCPUs (AMD EPYC), summing to 4.6 min."]}}